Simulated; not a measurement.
{"formula": "CaAu12", "space_group": "I4/mmm", "property": "plasma frequency and Fermi velocity", "method": {"name": "r²SCAN", "program": "The DFT code and BoltzTraP2 26.3.1", "known_error": "In our tests on 28 metals, its plasma frequencies missed the measured ones by 13% in the median and were mostly too high, most of all in the magnets Fe and FeSn, at 1.7 and 2.6 times the measured."}, "notes": ["BoltzTraP2 interpolated the bands from 1503 irreducible k-points. The sums over the Fermi surface are at 300 K, without spin–orbit coupling. The plasma frequency is Drude's, unscreened. All electrons are taken to have one mean free path λ, which isn't calculated. Correlations that make electrons heavier are left out."], "structure": {"cell": {"a": 9.345, "c": 5.716}, "sites": [["Ca", "2a", 0, 0, 0], ["Au", "8f", 0.25, 0.25, 0.25], ["Au", "8i", 0.3449, 0, 0], ["Au", "8j", 0.2837, 0.5, 0]], "relaxed_in": "r²SCAN", "starting_structure": "a calculated one from the Alexandria database"}, "values": {"plasma_frequency_eV": 5.47, "rms_fermi_velocity_1e5_m_per_s": 9.44, "resistivity_times_mean_free_path_1e-16_ohm_m2": 16.5, "lowest_plasma_frequency_eV": 5.06, "highest_plasma_frequency_eV": 5.66, "resistivity_times_mean_free_path_along_best_axis_1e-16_ohm_m2": 15.7, "resistivity_times_mean_free_path_along_worst_axis_1e-16_ohm_m2": 18.4}, "ground_state": {"method": "r²SCAN", "program": "dft", "energy_above_hull_meV_per_atom": 30, "magnetic_order": "none"}, "notes_on_the_results": {"notes": ["The plasma frequency is 5.66 eV in the ab plane and 5.06 along c, with a root mean square of 5.47. On their own k-mesh, these sums have 0.25 states per eV and atom at the Fermi level.", "The resistivity times λ is 15.7 × 10⁻¹⁶ Ω m² in the ab plane and 18.4 along c, with a harmonic mean of 16.5."]}, "run_times": {"this_property": ["r²SCAN single point with band energies (13 atoms, 180 k-points, bands at 42 k-points): 33 s on 4 vCPUs (Intel Xeon).", "r²SCAN single point with band energies, 10 runs (13 atoms, 180 k-points): from 8 s (bands at 94 k-points) to 61 s (bands at 320 k-points) on 16 vCPUs, summing to 5.8 min.", "BoltzTraP2, band interpolation and Boltzmann transport, 5 runs (13 atoms, 5 bands): from 6 s (42 irreducible k-points) to 22 s (1,503 irreducible k-points) on 4 vCPUs (AMD EPYC), summing to 57 s.", "Together these used 98 vCPU-minutes."]}}